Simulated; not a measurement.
{"material": "Pt₅Ga₃ on AlGaN₂(000-1)", "family": "contacts to nitride semiconductors", "design": {"semiconductor": "AlGaN2", "face": "(000-1)", "contact": "Pt5Ga3"}, "name": "Pt₅Ga₃ on AlGaN₂(000-1)", "semiconductor": "AlGaN2", "semiconductor_face": "(000-1)", "contact": "Pt5Ga3", "contact_structure": "relaxed from COD 1523253", "contact_space_group": "Cmmm", "spin": "none, so any magnetic order is left out", "terminating_element": null, "segregated_element": null, "method": "Periodic cells of alternating semiconductor and contact, each with two interfaces and its own orientation of the contact, which takes the strain. The learned potential PET-MAD chose each cell's endings and arrangement. Our DFT code then relaxed all but the semiconductor's middle in r²SCAN (PAW, 480 eV). A barrier joins r²SCAN's Fermi level to the bulk's HSE06 band edges through the electrostatic potential in that middle, with spin–orbit coupling in the valence edge. It is the named face's, and the interface energy is the mean of that face's and the opposite one's. The interface energy is against the bulk semiconductor and the strained contact, whose strain energy is the learned potential's, at the chemical potentials given, which are in the middle of any range that is left free, and against the pure element for any added atoms. That with no reservoir has each cell at the potentials that favour it least, of those that the two crystals allow with the difference between the two mixed elements held as given. A relaxation has settled once its forces are under 0.12 eV/Å and the next step promises under 0.03 eV, or once they are under 0.35 eV/Å and two steps have gained under 0.03 eV.", "check_against_measurements": {"summary": "This method failed its comparison with measurements on such contacts. Against published electron barriers of 13 contacts on GaN and AlN, it was 1.16 eV off (root mean square), though studies of n-type and p-type layers differ by more than that among themselves. Within one study, the difference between two contacts was 1.00 eV off, which is worse than the 0.42 eV of predicting none. AlGaN₂, BN, most compounds and interface energies are unchecked. That comparison came before the search was made to favour stoichiometric faces, and a rerun of most of its cases was still worse than predicting none. The calculated gaps of GaN and AlN are 3.15 and 5.61 eV, against a measured 3.43 (Liu et al., MRS Proceedings) and 6.02 (Physical Review B 82, 075208, 2010). So these values are this method's, and aren't known to be a real contact's.", "properties": {}}, "notes": ["across this face the ordered alloy is a stack of pure planes, and each face is tried with only three of its four endings, so which parent compound's layer the contact meets, and a surplus of up to a plane, needn't be a preference", "on this polar face the barrier is rough, as the potential's slope in the semiconductor's middle is followed in a straight line to the face", "every interface is clean and at 0 K; the search lets the outer 3 to 4 Å of each crystal mix, which for a reactive metal can take up most or all of the contact, as that may be only 11 Å thick", "the search is short and can miss the lowest arrangement, and the barriers have no image lowering or band bending", "the k-mesh is shifted to leave out the zone's centre, so states at a band's very edge aren't sampled; a negative barrier means that the Fermi level lies in the band, and its size is rough", "VASP supplied the band edges' small steps from the k-mesh to the true extrema, and the spin–orbit shift", "the two mixed elements' chemical potentials differ as the energies of formation of AlN and GaN do, or as nearly as the contact allows", "in choosing the cells, any more or less N than a stoichiometric face has was priced at whichever end of the semiconductor's range of chemical potentials favours it least", "AlGaN₂ is an ordered crystal, which stands for the alloy with equal parts", "the search could add or remove outer atoms, so the element that meets the contact needn't be the one that usually ends this face"], "electron_barrier_eV": 2.32, "hole_barrier_eV": 1.87, "hse06_band_gap_eV": 4.18, "interface_energy_J_per_m2": 1.5, "interface_energy_with_no_reservoir_J_per_m2": 1.64, "values_are": "means over the cells", "cells_without_a_result": 0, "barrier_standard_error_eV": 0.16, "barrier_standard_error_is": "from the 0.27 eV by which such a contact's cells usually scatter", "chemical_potentials_against_the_elements_eV": {"Al": -2.6, "Ga": -0.65, "N": -0.65, "Pt": -0.55}, "cells": [{"contact_face": "(010)", "contact_strains_percent": [5.1, -3.8], "area_angstrom2": 60.0, "formula": "Al35Ga52N63Pt39", "electron_barrier_eV": 2.15, "hole_barrier_eV": 2.04, "interface_energy_J_per_m2": 1.41, "rough_electron_barrier_at_the_opposite_face_eV": 1.82, "k_mesh": [4, 4, 1], "largest_force_eV_per_angstrom": 0.1, "relaxation_settled": true, "thickest_mixed_layer_angstrom": 0.0, "contact_atoms": 63, "contact_atoms_over_3.6_angstrom_from_the_semiconductors": 48, "structure_from_the_learned_potential": {"lattice_angstrom": [[6.291, 5.448, 0.0], [-7.864, 2.724, 0.0], [-0.985, 0.985, 39.268]], "species": ["Ga", "Ga", "Pt", "Pt", "Pt", "Pt", "Ga", "Ga", "Ga", "Pt", "Ga", "Pt", "Pt", "Pt", "Pt", "Pt", "Al", "Al", "Al", "Al", "Al", "Al", "Al", "N", "N", "N", "N", "N", "N", "N", "Ga", "Ga", "Ga", "Ga", "Ga", "Ga", "Ga", "N", "N", "N", "N", "N", "N", "N", "Al", "Al", "Al", "Al", "Al", "Al", "Al", "N", "N", "N", "N", "N", "N", "N", "Ga", "Ga", "Ga", "Ga", "Ga", "Ga", "Ga", "N", "N", "N", "N", "N", "N", "N", "Al", "Al", "Al", "Al", "Al", "Al", "Al", "N", "N", "N", "N", "N", "N", "N", "Ga", "Ga", "Ga", "Ga", "Ga", "Ga", "Ga", "N", "N", "N", "N", "N", "N", "N", "Al", "Al", "Al", "Al", "Al", "Al", "Al", "N", "N", "N", "N", "N", "N", "N", "Ga", "Ga", "Ga", "Ga", "Ga", "Ga", "Ga", "N", "N", "N", "N", "N", "N", "N", "Al", "Al", "Al", "Al", "Al", "Al", "Al", "N", "N", "N", "N", "N", "N", "N", "Ga", "Ga", "Pt", "Ga", "Pt", "Pt", "Ga", "Pt", "Pt", "Pt", "Pt", "Pt", "Ga", "Ga", "Pt", "Ga", "Ga", "Pt", "Pt", "Pt", "Pt", "Ga", "Ga", "Ga", "Ga", "Pt", "Pt", "Pt", "Pt", "Pt", "Pt", "Ga", "Ga", "Pt", "Pt", "Pt", "Pt", "Ga", "Ga", "Ga", "Ga", "Pt", "Pt", "Pt", "Pt", "Pt", "Pt"], "cartesian_positions_angstrom": [[-2.43, 5.433, -15.128], [-5.725, 2.692, -15.09], [0.377, 5.279, -14.884], [2.347, 2.829, -14.831], [5.619, 5.603, -14.834], [-2.597, 2.455, -14.726], [2.991, 5.413, -14.369], [-0.123, 2.717, -14.136], [-0.973, 6.818, -13.017], [-3.514, 6.438, -12.933], [-4.032, 4.002, -13.055], [1.571, 7.048, -12.869], [-1.45, 4.363, -12.764], [-6.638, 3.818, -12.769], [1.485, 4.217, -12.545], [-1.735, 1.155, -12.412], [3.063, 5.376, -10.592], [0.052, 5.354, -10.56], [-3.093, 5.476, -10.536], [-1.6, 2.8, -10.496], [0.03, 0.053, -10.504], [1.586, 2.739, -10.484], [-4.746, 2.676, -10.468], [-1.607, 0.9, -10.009], [-1.511, 6.382, -9.973], [-3.189, 3.65, -9.931], [1.566, 6.325, -9.878], [3.185, 3.607, -9.885], [-6.275, 3.643, -9.87], [-0.013, 3.59, -9.845], [-1.552, 6.357, -7.966], [-3.16, 3.639, -7.937], [3.16, 3.626, -7.924], [1.57, 6.343, -7.917], [0.001, 3.626, -7.894], [-6.286, 3.64, -7.896], [-1.59, 0.908, -7.931], [-1.584, 8.174, -7.304], [-1.589, 2.717, -7.292], [-3.122, 5.45, -7.292], [3.149, 5.443, -7.282], [-4.717, 2.718, -7.275], [-0.005, 5.448, -7.271], [1.583, 2.728, -7.262], [-4.715, 2.722, -5.373], [-3.137, 5.449, -5.383], [-1.576, 2.722, -5.378], [-0.002, 5.45, -5.372], [-0.003, -0.002, -5.383], [1.577, 2.724, -5.366], [3.148, 5.445, -5.374], [-6.293, 3.627, -4.817], [3.151, 3.63, -4.813], [-3.144, 3.633, -4.814], [-1.573, 6.359, -4.813], [-1.573, 0.907, -4.816], [-0.003, 3.631, -4.816], [1.574, 6.353, -4.813], [-6.291, 3.632, -2.846], [3.145, 3.632, -2.846], [-3.145, 3.632, -2.846], [-1.573, 6.356, -2.846], [-1.573, 0.908, -2.846], [0.0, 3.632, -2.846], [1.573, 6.356, -2.846], [-4.718, 2.724, -2.178], [-3.145, 5.448, -2.178], [-1.573, 2.724, -2.178], [0.0, 5.448, -2.178], [0.0, 0.0, -2.178], [1.573, 2.724, -2.178], [3.145, 5.448, -2.178], [-4.718, 2.724, -0.286], [-3.145, 5.448, -0.286], [-1.573, 2.724, -0.286], [0.0, 5.448, -0.286], [0.0, 0.0, -0.286], [1.573, 2.724, -0.286], [3.145, 5.448, -0.286], [-6.291, 3.632, 0.286], [3.145, 3.632, 0.286], [-3.145, 3.632, 0.286], [-1.573, 6.356, 0.286], [-1.573, 0.908, 0.286], [0.0, 3.632, 0.286], [1.573, 6.356, 0.286], [-6.291, 3.632, 2.252], [3.145, 3.632, 2.252], [-3.145, 3.632, 2.252], [-1.573, 6.356, 2.252], [-1.573, 0.908, 2.252], [0.0, 3.632, 2.252], [1.573, 6.356, 2.252], [-4.718, 2.724, 2.919], [-3.145, 5.448, 2.919], [-1.573, 2.724, 2.919], [0.0, 5.448, 2.919], [0.0, 0.0, 2.919], [1.573, 2.724, 2.919], [3.145, 5.448, 2.919], [-4.718, 2.727, 4.81], [-3.143, 5.449, 4.814], [-1.57, 2.724, 4.816], [0.002, 5.449, 4.812], [0.003, -0.001, 4.812], [1.573, 2.725, 4.807], [3.145, 5.448, 4.812], [-6.292, 3.637, 5.394], [3.141, 3.629, 5.389], [-3.148, 3.632, 5.384], [-1.57, 6.356, 5.393], [-1.571, 0.902, 5.382], [0.006, 3.632, 5.393], [1.572, 6.36, 5.386], [1.573, 6.365, 7.343], [-6.299, 3.644, 7.353], [3.137, 3.624, 7.348], [0.013, 3.635, 7.356], [-3.156, 3.635, 7.343], [-1.566, 0.896, 7.34], [-1.562, 6.358, 7.357], [-1.573, 2.723, 7.971], [-3.148, 5.453, 8.0], [3.139, 5.441, 7.995], [0.018, 5.449, 8.025], [-7.854, 2.727, 8.024], [-4.739, 2.731, 8.026], [1.574, 2.724, 8.076], [-1.594, 2.7, 9.842], [-3.126, 5.442, 9.889], [3.172, 5.434, 9.875], [0.021, 5.464, 9.922], [-4.747, 2.755, 9.92], [-0.004, -0.003, 9.932], [1.574, 2.731, 9.99], [-1.549, 6.348, 10.404], [-3.152, 3.618, 10.373], [-1.575, 0.91, 10.38], [-0.033, 3.639, 10.47], [1.612, 6.365, 10.475], [3.169, 3.634, 10.516], [-6.321, 3.643, 10.591], [-0.702, 3.79, 12.264], [2.188, 6.694, 12.282], [-1.547, 6.228, 12.535], [3.703, 3.745, 12.42], [-1.606, 0.714, 12.529], [-3.222, 3.749, 12.512], [-6.646, 3.583, 12.56], [0.021, 2.562, 14.25], [-5.012, 5.012, 14.264], [-5.311, 2.162, 14.22], [2.836, 5.268, 14.48], [-1.878, 7.855, 14.668], [-2.559, 2.284, 14.462], [0.305, 5.142, 14.367], [-2.209, 4.846, 14.876], [-3.604, 6.534, 16.066], [-6.601, 3.726, 16.115], [-0.541, 6.401, 16.527], [-4.045, 3.505, 16.483], [-1.604, 1.132, 16.532], [1.59, 3.616, 16.421], [-1.07, 3.686, 16.842], [2.027, 6.38, 16.789], [-1.91, 7.76, 18.366], [-5.044, 5.015, 18.369], [-2.511, 5.289, 18.372], [-5.653, 2.495, 18.577], [3.406, 4.798, 18.41], [0.278, 2.054, 18.484], [-2.717, 2.423, 18.62], [0.509, 4.956, 18.601], [2.058, 6.368, 20.174], [-1.134, 3.71, 20.158], [-1.511, 0.848, 20.448], [1.84, 3.498, 20.506], [-4.014, 3.86, 20.512], [-0.806, 6.422, 20.475], [-3.441, 6.42, 20.796], [-6.642, 3.64, 20.798], [-2.692, 2.321, 22.354], [0.44, 5.017, 22.351], [2.99, 5.233, 22.469], [-0.142, 2.534, 22.323], [-5.217, 2.073, 22.414], [-2.129, 4.816, 22.426], [-5.037, 4.968, 22.811], [-1.9, 7.808, 22.574]]}, "structure_relaxed_in_r2scan": {"lattice_angstrom": [[6.291, 5.448, 0.0], [-7.864, 2.724, 0.0], [-0.983, 1.004, 39.257]], "species": ["Ga", "Ga", "Pt", "Pt", "Pt", "Pt", "Ga", "Ga", "Ga", "Pt", "Ga", "Pt", "Pt", "Pt", "Pt", "Pt", "Al", "Al", "Al", "Al", "Al", "Al", "Al", "N", "N", "N", "N", "N", "N", "N", "Ga", "Ga", "Ga", "Ga", "Ga", "Ga", "Ga", "N", "N", "N", "N", "N", "N", "N", "Al", "Al", "Al", "Al", "Al", "Al", "Al", "N", "N", "N", "N", "N", "N", "N", "Ga", "Ga", "Ga", "Ga", "Ga", "Ga", "Ga", "N", "N", "N", "N", "N", "N", "N", "Al", "Al", "Al", "Al", "Al", "Al", "Al", "N", "N", "N", "N", "N", "N", "N", "Ga", "Ga", "Ga", "Ga", "Ga", "Ga", "Ga", "N", "N", "N", "N", "N", "N", "N", "Al", "Al", "Al", "Al", "Al", "Al", "Al", "N", "N", "N", "N", "N", "N", "N", "Ga", "Ga", "Ga", "Ga", "Ga", "Ga", "Ga", "N", "N", "N", "N", "N", "N", "N", "Al", "Al", "Al", "Al", "Al", "Al", "Al", "N", "N", "N", "N", "N", "N", "N", "Ga", "Ga", "Pt", "Ga", "Pt", "Pt", "Ga", "Pt", "Pt", "Pt", "Pt", "Pt", "Ga", "Ga", "Pt", "Ga", "Ga", "Pt", "Pt", "Pt", "Pt", "Ga", "Ga", "Ga", "Ga", "Pt", "Pt", "Pt", "Pt", "Pt", "Pt", "Ga", "Ga", "Pt", "Pt", "Pt", "Pt", "Ga", "Ga", "Ga", "Ga", "Pt", "Pt", "Pt", "Pt", "Pt", "Pt"], "cartesian_positions_angstrom": [[-2.454, 5.418, -15.154], [-5.733, 2.676, -15.1], [0.326, 5.267, -14.913], [2.353, 2.809, -14.879], [5.595, 5.608, -14.852], [-2.638, 2.418, -14.74], [2.96, 5.379, -14.354], [-0.132, 2.706, -14.129], [-0.988, 6.795, -13.026], [-3.51, 6.424, -12.958], [-4.039, 3.991, -13.065], [1.561, 7.039, -12.86], [-1.468, 4.339, -12.773], [-6.64, 3.787, -12.816], [1.455, 4.19, -12.588], [-1.731, 1.151, -12.407], [3.047, 5.365, -10.605], [0.068, 5.342, -10.572], [-3.102, 5.482, -10.543], [-1.594, 2.827, -10.518], [0.046, 0.053, -10.504], [1.584, 2.754, -10.491], [-4.742, 2.671, -10.459], [-1.604, 0.907, -10.036], [-1.505, 6.378, -9.976], [-3.189, 3.654, -9.925], [1.568, 6.321, -9.859], [3.186, 3.609, -9.872], [-6.268, 3.651, -9.864], [-0.012, 3.587, -9.824], [-1.547, 6.359, -7.982], [-3.16, 3.643, -7.948], [3.163, 3.628, -7.931], [1.57, 6.345, -7.92], [0.001, 3.628, -7.898], [-6.284, 3.649, -7.911], [-1.592, 0.913, -7.955], [-1.588, 8.18, -7.311], [-1.592, 2.714, -7.29], [-3.116, 5.454, -7.287], [3.156, 5.448, -7.28], [-4.717, 2.723, -7.269], [-0.005, 5.451, -7.262], [1.586, 2.733, -7.251], [-4.716, 2.725, -5.376], [-3.135, 5.451, -5.388], [-1.579, 2.722, -5.383], [-0.003, 5.452, -5.374], [-0.005, 0.002, -5.393], [1.578, 2.727, -5.367], [3.15, 5.448, -5.38], [-6.294, 3.629, -4.813], [3.153, 3.633, -4.81], [-3.144, 3.636, -4.811], [-1.571, 6.364, -4.81], [-1.571, 0.909, -4.813], [-0.004, 3.632, -4.812], [1.577, 6.355, -4.81], [-6.291, 3.632, -2.846], [3.145, 3.632, -2.846], [-3.145, 3.632, -2.846], [-1.573, 6.356, -2.846], [-1.573, 0.908, -2.846], [0.0, 3.632, -2.846], [1.573, 6.356, -2.846], [-4.718, 2.724, -2.178], [-3.145, 5.448, -2.178], [-1.573, 2.724, -2.178], [0.0, 5.448, -2.178], [0.0, 0.0, -2.178], [1.573, 2.724, -2.178], [3.145, 5.448, -2.178], [-4.718, 2.724, -0.286], [-3.145, 5.448, -0.286], [-1.573, 2.724, -0.286], [0.0, 5.448, -0.286], [0.0, 0.0, -0.286], [1.573, 2.724, -0.286], [3.145, 5.448, -0.286], [-6.291, 3.632, 0.286], [3.145, 3.632, 0.286], [-3.145, 3.632, 0.286], [-1.573, 6.356, 0.286], [-1.573, 0.908, 0.286], [0.0, 3.632, 0.286], [1.573, 6.356, 0.286], [-6.291, 3.632, 2.252], [3.145, 3.632, 2.252], [-3.145, 3.632, 2.252], [-1.573, 6.356, 2.252], [-1.573, 0.908, 2.252], [0.0, 3.632, 2.252], [1.573, 6.356, 2.252], [-4.718, 2.724, 2.919], [-3.145, 5.448, 2.919], [-1.573, 2.724, 2.919], [0.0, 5.448, 2.919], [0.0, 0.0, 2.919], [1.573, 2.724, 2.919], [3.145, 5.448, 2.919], [-4.716, 2.729, 4.811], [-3.141, 5.45, 4.816], [-1.567, 2.725, 4.817], [0.006, 5.449, 4.814], [0.006, 0.0, 4.812], [1.576, 2.727, 4.809], [3.148, 5.449, 4.813], [-6.288, 3.641, 5.391], [3.144, 3.631, 5.389], [-3.144, 3.633, 5.383], [-1.564, 6.358, 5.39], [-1.567, 0.905, 5.38], [0.01, 3.634, 5.394], [1.577, 6.362, 5.384], [1.581, 6.367, 7.343], [-6.291, 3.65, 7.353], [3.144, 3.627, 7.351], [0.022, 3.637, 7.36], [-3.147, 3.637, 7.343], [-1.557, 0.9, 7.339], [-1.55, 6.361, 7.356], [-1.565, 2.724, 7.97], [-3.135, 5.456, 7.99], [3.15, 5.447, 7.989], [0.029, 5.451, 8.023], [-7.845, 2.731, 8.018], [-4.729, 2.734, 8.018], [1.582, 2.727, 8.076], [-1.588, 2.703, 9.847], [-3.111, 5.446, 9.88], [3.186, 5.439, 9.873], [0.036, 5.47, 9.925], [-4.736, 2.761, 9.913], [0.008, 0.003, 9.926], [1.585, 2.735, 9.998], [-1.534, 6.356, 10.401], [-3.147, 3.63, 10.374], [-1.56, 0.91, 10.39], [-0.028, 3.643, 10.475], [1.63, 6.375, 10.48], [3.188, 3.64, 10.501], [-6.309, 3.645, 10.592], [-0.716, 3.795, 12.268], [2.194, 6.721, 12.287], [-1.48, 6.234, 12.529], [3.739, 3.753, 12.398], [-1.626, 0.72, 12.541], [-3.218, 3.744, 12.509], [-6.613, 3.576, 12.558], [-0.036, 2.533, 14.253], [-5.048, 5.037, 14.205], [-5.341, 2.103, 14.237], [2.857, 5.248, 14.5], [-1.879, 7.81, 14.639], [-2.628, 2.288, 14.483], [0.332, 5.081, 14.417], [-2.206, 4.835, 14.847], [-3.626, 6.48, 16.071], [-6.606, 3.719, 16.061], [-0.557, 6.406, 16.541], [-4.075, 3.55, 16.488], [-1.606, 1.08, 16.503], [1.561, 3.559, 16.438], [-1.095, 3.676, 16.829], [2.02, 6.392, 16.786], [-1.93, 7.751, 18.359], [-5.084, 5.004, 18.392], [-2.53, 5.308, 18.374], [-5.653, 2.515, 18.572], [3.357, 4.759, 18.391], [0.21, 2.031, 18.493], [-2.704, 2.425, 18.558], [0.481, 4.958, 18.579], [2.046, 6.376, 20.131], [-1.161, 3.719, 20.139], [-1.545, 0.826, 20.406], [1.782, 3.511, 20.479], [-3.996, 3.817, 20.48], [-0.85, 6.429, 20.453], [-3.484, 6.396, 20.817], [-6.644, 3.646, 20.798], [-2.718, 2.316, 22.345], [0.414, 5.014, 22.346], [2.982, 5.264, 22.412], [-0.164, 2.544, 22.29], [-5.259, 2.038, 22.378], [-2.161, 4.791, 22.398], [-5.045, 4.957, 22.751], [-1.923, 7.831, 22.553]]}}, {"contact_face": "(110)", "contact_strains_percent": [6.0, -0.8], "area_angstrom2": 68.5, "formula": "Al40Ga53N72Pt31", "electron_barrier_eV": 2.37, "hole_barrier_eV": 1.81, "interface_energy_J_per_m2": 1.5, "rough_electron_barrier_at_the_opposite_face_eV": 1.9, "k_mesh": [6, 2, 1], "largest_force_eV_per_angstrom": 0.105, "relaxation_settled": true, "thickest_mixed_layer_angstrom": 0.0, "contact_atoms": 52, "contact_atoms_over_3.6_angstrom_from_the_semiconductors": 34, "structure_from_the_learned_potential": {"lattice_angstrom": [[4.718, 2.724, 0.0], [-6.291, 10.896, 0.0], [2.228, -4.611, 35.166]], "species": ["Pt", "Pt", "Pt", "Ga", "Ga", "Ga", "Pt", "Pt", "Pt", "Pt", "Pt", "Pt", "Ga", "Ga", "Ga", "Pt", "Pt", "Al", "Al", "Al", "N", "Al", "Al", "Al", "Al", "N", "N", "N", "N", "N", "N", "N", "Al", "Ga", "Ga", "Ga", "Ga", "Ga", "Ga", "Ga", "N", "N", "N", "N", "N", "N", "N", "N", "Ga", "Al", "Al", "Al", "Al", "Al", "Al", "Al", "Al", "N", "N", "N", "N", "N", "N", "N", "N", "Ga", "Ga", "Ga", "Ga", "Ga", "Ga", "Ga", "Ga", "N", "N", "N", "N", "N", "N", "N", "N", "Al", "Al", "Al", "Al", "Al", "Al", "Al", "Al", "N", "N", "N", "N", "N", "N", "N", "N", "Ga", "Ga", "Ga", "Ga", "Ga", "Ga", "Ga", "Ga", "N", "N", "N", "N", "N", "N", "N", "N", "Al", "Al", "Al", "Al", "Al", "Al", "Al", "Al", "N", "N", "N", "N", "N", "N", "N", "N", "Ga", "Ga", "Ga", "Ga", "Ga", "Ga", "Ga", "Ga", "N", "N", "N", "N", "N", "N", "N", "N", "Al", "Al", "Al", "Al", "Al", "Al", "Al", "Al", "N", "N", "N", "N", "N", "N", "N", "N", "Ga", "Ga", "Ga", "Ga", "Ga", "Pt", "Pt", "Ga", "Pt", "Pt", "Pt", "Pt", "Pt", "Pt", "Ga", "Ga", "Ga", "Pt", "Pt", "Pt", "Pt", "Pt", "Pt", "Ga", "Ga", "Ga", "Pt", "Pt", "Pt", "Ga", "Ga", "Ga", "Pt", "Pt", "Pt"], "cartesian_positions_angstrom": [[0.217, 7.294, -15.534], [-1.832, 10.816, -15.536], [2.456, 3.699, -15.568], [-2.037, 6.03, -15.122], [-4.039, 9.548, -15.153], [0.261, 2.476, -14.287], [-4.133, 7.219, -14.136], [-1.729, 3.431, -12.958], [-6.283, 11.078, -13.036], [0.385, 5.065, -12.997], [-3.934, 12.289, -12.747], [-1.584, 8.711, -13.041], [0.602, 7.488, -13.023], [-1.663, 11.243, -13.054], [2.457, 3.796, -13.007], [-2.087, 6.125, -12.619], [-4.09, 9.523, -12.602], [-1.579, 2.762, -10.522], [-6.301, 10.88, -10.547], [-1.568, 8.211, -10.568], [3.131, 3.644, -9.957], [0.04, 5.418, -10.55], [-3.227, 10.898, -10.487], [-4.7, 8.215, -10.454], [-3.093, 5.473, -10.383], [1.576, 6.374, -9.891], [-1.61, 11.782, -9.934], [0.035, 3.594, -9.948], [-4.768, 11.766, -9.82], [0.022, 9.11, -9.953], [-3.123, 9.083, -9.865], [-1.507, 6.387, -9.901], [1.602, 2.632, -10.479], [1.576, 6.351, -7.92], [-1.59, 11.801, -7.935], [0.009, 3.621, -7.953], [-4.736, 11.79, -7.879], [0.0, 9.09, -7.938], [-3.136, 9.08, -7.9], [-1.544, 6.368, -7.915], [1.575, 2.727, -7.282], [1.58, 8.182, -7.301], [-0.007, 10.9, -7.288], [3.153, 5.446, -7.293], [0.009, 5.433, -7.285], [-1.599, 13.608, -7.273], [-3.147, 10.892, -7.262], [-1.556, 8.178, -7.273], [3.142, 3.634, -7.952], [-0.002, 10.896, -5.378], [-3.144, 10.895, -5.365], [1.576, 8.174, -5.384], [-1.566, 8.173, -5.369], [3.15, 5.447, -5.383], [0.004, 5.442, -5.378], [-0.009, -0.003, -5.372], [1.574, 2.727, -5.378], [-1.572, 11.802, -4.809], [-4.723, 11.803, -4.817], [0.005, 9.08, -4.815], [-3.145, 9.075, -4.815], [1.575, 6.357, -4.822], [-1.569, 6.354, -4.819], [3.143, 3.634, -4.812], [-0.0, 3.63, -4.814], [-1.573, 11.804, -2.846], [-4.718, 11.804, -2.846], [0.0, 9.08, -2.846], [-3.145, 9.08, -2.846], [1.573, 6.356, -2.846], [-1.573, 6.356, -2.846], [3.145, 3.632, -2.846], [0.0, 3.632, -2.846], [0.0, 10.896, -2.178], [-3.145, 10.896, -2.178], [1.573, 8.172, -2.178], [-1.573, 8.172, -2.178], [3.145, 5.448, -2.178], [0.0, 5.448, -2.178], [0.0, 0.0, -2.178], [1.573, 2.724, -2.178], [0.0, 10.896, -0.286], [-3.145, 10.896, -0.286], [1.573, 8.172, -0.286], [-1.573, 8.172, -0.286], [3.145, 5.448, -0.286], [0.0, 5.448, -0.286], [0.0, 0.0, -0.286], [1.573, 2.724, -0.286], [-1.573, 11.804, 0.286], [-4.718, 11.804, 0.286], [0.0, 9.08, 0.286], [-3.145, 9.08, 0.286], [1.573, 6.356, 0.286], [-1.573, 6.356, 0.286], [3.145, 3.632, 0.286], [0.0, 3.632, 0.286], [-1.573, 11.804, 2.252], [-4.718, 11.804, 2.252], [0.0, 9.08, 2.252], [-3.145, 9.08, 2.252], [1.573, 6.356, 2.252], [-1.573, 6.356, 2.252], [3.145, 3.632, 2.252], [0.0, 3.632, 2.252], [0.0, 10.896, 2.919], [-3.145, 10.896, 2.919], [1.573, 8.172, 2.919], [-1.573, 8.172, 2.919], [3.145, 5.448, 2.919], [0.0, 5.448, 2.919], [0.0, 0.0, 2.919], [1.573, 2.724, 2.919], [0.002, 10.896, 4.812], [-3.144, 10.893, 4.813], [1.574, 8.175, 4.812], [-1.574, 8.174, 4.813], [3.145, 5.448, 4.807], [0.001, 5.451, 4.811], [0.003, -0.002, 4.811], [1.576, 2.722, 4.811], [-1.571, 11.798, 5.396], [-4.714, 11.798, 5.39], [-0.004, 9.083, 5.396], [-3.148, 9.078, 5.409], [1.573, 6.361, 5.382], [-1.575, 6.362, 5.39], [3.15, 3.63, 5.382], [-0.001, 3.631, 5.37], [-0.004, 9.086, 7.352], [-1.57, 11.798, 7.352], [-1.574, 6.363, 7.35], [1.577, 0.905, 7.349], [-3.145, 9.08, 7.374], [3.152, 3.633, 7.342], [1.576, 6.363, 7.342], [-0.01, 3.628, 7.321], [1.566, 2.73, 7.977], [0.002, 5.442, 7.977], [-0.004, 10.895, 8.061], [-1.568, 8.178, 8.05], [-3.139, 10.897, 8.047], [-6.282, 10.882, 8.014], [-3.154, 5.465, 8.016], [3.142, 5.448, 7.999], [1.564, 2.758, 9.855], [0.025, 5.424, 9.855], [-0.013, 10.887, 9.95], [-1.547, 8.157, 9.939], [-3.147, 10.924, 9.936], [4.722, 2.726, 9.906], [1.577, 8.176, 9.909], [-1.581, 2.721, 9.91], [-0.023, 3.618, 10.436], [-3.142, 9.081, 10.495], [-1.543, 6.33, 10.442], [1.565, 0.946, 10.44], [3.153, 3.62, 10.387], [1.565, 6.369, 10.39], [0.004, 9.083, 10.571], [-1.571, 11.804, 10.565], [1.387, 1.466, 12.317], [-1.179, 5.912, 12.319], [-3.135, 9.09, 12.403], [0.16, 8.972, 12.576], [-1.598, 11.991, 12.564], [3.263, 3.31, 12.489], [1.348, 6.618, 12.492], [1.308, 4.388, 13.628], [-0.544, 3.323, 12.55], [-4.561, 10.48, 13.9], [-2.609, 7.168, 13.908], [-1.602, 9.971, 14.131], [-0.121, 6.405, 14.785], [2.331, 2.131, 14.764], [4.397, 3.678, 14.768], [2.231, 7.437, 14.77], [-4.311, 8.395, 15.318], [0.116, 8.765, 16.224], [2.004, 4.773, 16.003], [-1.781, 12.064, 16.195], [-2.105, 7.2, 16.611], [-0.415, 3.406, 15.4], [-4.239, 10.912, 16.577], [-2.102, 9.683, 17.099], [-0.182, 5.688, 17.167], [1.707, 2.442, 17.159], [0.385, 11.12, 17.928], [2.139, 7.252, 17.411], [4.233, 3.673, 17.409], [0.336, 8.595, 18.829], [2.296, 4.949, 18.575], [-1.822, 12.344, 18.795], [-2.274, 7.265, 19.413], [-0.159, 3.526, 18.575], [-4.294, 10.78, 19.344]]}, "structure_relaxed_in_r2scan": {"lattice_angstrom": [[4.718, 2.724, 0.0], [-6.291, 10.896, 0.0], [2.266, -4.737, 35.213]], "species": ["Pt", "Pt", "Pt", "Ga", "Ga", "Ga", "Pt", "Pt", "Pt", "Pt", "Pt", "Pt", "Ga", "Ga", "Ga", "Pt", "Pt", "Al", "Al", "Al", "N", "Al", "Al", "Al", "Al", "N", "N", "N", "N", "N", "N", "N", "Al", "Ga", "Ga", "Ga", "Ga", "Ga", "Ga", "Ga", "N", "N", "N", "N", "N", "N", "N", "N", "Ga", "Al", "Al", "Al", "Al", "Al", "Al", "Al", "Al", "N", "N", "N", "N", "N", "N", "N", "N", "Ga", "Ga", "Ga", "Ga", "Ga", "Ga", "Ga", "Ga", "N", "N", "N", "N", "N", "N", "N", "N", "Al", "Al", "Al", "Al", "Al", "Al", "Al", "Al", "N", "N", "N", "N", "N", "N", "N", "N", "Ga", "Ga", "Ga", "Ga", "Ga", "Ga", "Ga", "Ga", "N", "N", "N", "N", "N", "N", "N", "N", "Al", "Al", "Al", "Al", "Al", "Al", "Al", "Al", "N", "N", "N", "N", "N", "N", "N", "N", "Ga", "Ga", "Ga", "Ga", "Ga", "Ga", "Ga", "Ga", "N", "N", "N", "N", "N", "N", "N", "N", "Al", "Al", "Al", "Al", "Al", "Al", "Al", "Al", "N", "N", "N", "N", "N", "N", "N", "N", "Ga", "Ga", "Ga", "Ga", "Ga", "Pt", "Pt", "Ga", "Pt", "Pt", "Pt", "Pt", "Pt", "Pt", "Ga", "Ga", "Ga", "Pt", "Pt", "Pt", "Pt", "Pt", "Pt", "Ga", "Ga", "Ga", "Pt", "Pt", "Pt", "Ga", "Ga", "Ga", "Pt", "Pt", "Pt"], "cartesian_positions_angstrom": [[0.041, 7.37, -15.546], [-2.001, 10.895, -15.481], [1.953, 3.584, -15.78], [-2.202, 6.304, -15.177], [-4.031, 9.457, -15.138], [0.31, 2.447, -14.199], [-4.242, 7.196, -14.044], [-1.701, 3.359, -12.959], [-6.186, 11.068, -12.966], [0.429, 4.961, -13.012], [-3.841, 12.272, -12.732], [-1.611, 8.572, -13.05], [0.652, 7.37, -13.114], [-1.61, 11.205, -13.011], [2.564, 3.743, -13.288], [-2.069, 6.004, -12.665], [-4.034, 9.511, -12.567], [-1.574, 2.744, -10.549], [-6.298, 10.887, -10.515], [-1.555, 8.211, -10.571], [3.13, 3.64, -9.954], [0.045, 5.403, -10.577], [-3.218, 10.914, -10.47], [-4.684, 8.237, -10.438], [-3.076, 5.477, -10.42], [1.581, 6.374, -9.912], [-1.598, 11.788, -9.903], [0.037, 3.584, -9.954], [-4.766, 11.774, -9.801], [0.04, 9.118, -9.958], [-3.099, 9.09, -9.841], [-1.492, 6.39, -9.898], [1.614, 2.628, -10.535], [1.579, 6.353, -7.951], [-1.586, 11.804, -7.93], [0.013, 3.618, -7.978], [-4.735, 11.8, -7.882], [0.009, 9.091, -7.959], [-3.128, 9.085, -7.898], [-1.539, 6.368, -7.936], [1.577, 2.734, -7.269], [1.585, 8.183, -7.298], [-0.001, 10.899, -7.277], [3.154, 5.449, -7.292], [0.015, 5.433, -7.285], [-1.6, 13.615, -7.262], [-3.146, 10.897, -7.246], [-1.546, 8.178, -7.266], [3.138, 3.636, -7.97], [0.001, 10.895, -5.38], [-3.144, 10.898, -5.364], [1.579, 8.174, -5.394], [-1.561, 8.172, -5.375], [3.15, 5.449, -5.393], [0.007, 5.443, -5.389], [-0.01, 0.0, -5.374], [1.573, 2.732, -5.38], [-1.569, 11.804, -4.801], [-4.722, 11.806, -4.807], [0.009, 9.081, -4.807], [-3.141, 9.077, -4.807], [1.576, 6.359, -4.816], [-1.566, 6.354, -4.813], [3.143, 3.638, -4.803], [-0.001, 3.632, -4.807], [-1.573, 11.804, -2.846], [-4.718, 11.804, -2.846], [0.0, 9.08, -2.846], [-3.145, 9.08, -2.846], [1.573, 6.356, -2.846], [-1.573, 6.356, -2.846], [3.145, 3.632, -2.846], [0.0, 3.632, -2.846], [0.0, 10.896, -2.178], [-3.145, 10.896, -2.178], [1.573, 8.172, -2.178], [-1.573, 8.172, -2.178], [3.145, 5.448, -2.178], [0.0, 5.448, -2.178], [0.0, 0.0, -2.178], [1.573, 2.724, -2.178], [0.0, 10.896, -0.286], [-3.145, 10.896, -0.286], [1.573, 8.172, -0.286], [-1.573, 8.172, -0.286], [3.145, 5.448, -0.286], [0.0, 5.448, -0.286], [0.0, 0.0, -0.286], [1.573, 2.724, -0.286], [-1.573, 11.804, 0.286], [-4.718, 11.804, 0.286], [0.0, 9.08, 0.286], [-3.145, 9.08, 0.286], [1.573, 6.356, 0.286], [-1.573, 6.356, 0.286], [3.145, 3.632, 0.286], [0.0, 3.632, 0.286], [-1.573, 11.804, 2.252], [-4.718, 11.804, 2.252], [0.0, 9.08, 2.252], [-3.145, 9.08, 2.252], [1.573, 6.356, 2.252], [-1.573, 6.356, 2.252], [3.145, 3.632, 2.252], [0.0, 3.632, 2.252], [0.0, 10.896, 2.919], [-3.145, 10.896, 2.919], [1.573, 8.172, 2.919], [-1.573, 8.172, 2.919], [3.145, 5.448, 2.919], [0.0, 5.448, 2.919], [0.0, 0.0, 2.919], [1.573, 2.724, 2.919], [0.008, 10.9, 4.817], [-3.138, 10.898, 4.817], [1.581, 8.178, 4.815], [-1.567, 8.177, 4.818], [3.154, 5.453, 4.812], [0.009, 5.455, 4.817], [0.01, 0.004, 4.815], [1.583, 2.728, 4.816], [-1.564, 11.805, 5.388], [-4.706, 11.805, 5.385], [0.006, 9.087, 5.389], [-3.139, 9.083, 5.4], [1.584, 6.366, 5.378], [-1.565, 6.366, 5.386], [3.16, 3.637, 5.378], [0.009, 3.637, 5.37], [0.015, 9.09, 7.353], [-1.556, 11.81, 7.352], [-1.554, 6.368, 7.354], [1.592, 0.918, 7.352], [-3.131, 9.087, 7.371], [3.174, 3.647, 7.345], [1.6, 6.374, 7.346], [0.01, 3.638, 7.333], [1.593, 2.743, 7.968], [0.028, 5.456, 7.969], [0.01, 10.901, 8.035], [-1.553, 8.184, 8.03], [-3.125, 10.906, 8.028], [-6.262, 10.894, 8.008], [-3.132, 5.473, 8.011], [3.161, 5.457, 7.999], [1.605, 2.787, 9.858], [0.072, 5.445, 9.859], [-0.002, 10.894, 9.929], [-1.53, 8.165, 9.927], [-3.131, 10.934, 9.924], [4.74, 2.747, 9.914], [1.606, 8.179, 9.918], [-1.547, 2.739, 9.929], [0.022, 3.644, 10.405], [-3.13, 9.088, 10.464], [-1.5, 6.34, 10.43], [1.594, 0.977, 10.427], [3.188, 3.641, 10.411], [1.603, 6.388, 10.416], [0.016, 9.091, 10.542], [-1.556, 11.81, 10.538], [1.405, 1.455, 12.304], [-1.171, 5.941, 12.308], [-3.177, 9.06, 12.372], [0.119, 8.984, 12.544], [-1.599, 11.95, 12.538], [3.406, 3.341, 12.562], [1.452, 6.726, 12.571], [1.425, 4.45, 13.672], [-0.425, 3.386, 12.518], [-4.595, 10.461, 13.82], [-2.664, 7.133, 13.824], [-1.66, 9.934, 14.086], [-0.168, 6.258, 14.732], [2.206, 2.162, 14.718], [4.38, 3.579, 14.955], [2.147, 7.449, 14.974], [-4.435, 8.332, 15.288], [-0.032, 8.627, 16.232], [1.986, 4.793, 16.131], [-1.974, 12.007, 16.228], [-2.304, 7.09, 16.52], [-0.45, 3.364, 15.267], [-4.445, 10.813, 16.507], [-2.269, 9.589, 16.894], [-0.227, 5.879, 17.189], [1.796, 2.33, 17.159], [0.169, 10.998, 17.919], [2.019, 7.276, 17.631], [4.15, 3.596, 17.595], [0.043, 8.553, 18.915], [2.255, 4.961, 18.68], [-1.997, 12.156, 18.895], [-2.457, 6.996, 19.312], [-0.095, 3.601, 18.277], [-4.601, 10.755, 19.268]]}}, {"contact_face": "(110)", "contact_strains_percent": [6.0, -0.8], "area_angstrom2": 68.5, "formula": "Al40Ga54N72Pt32", "electron_barrier_eV": 2.43, "hole_barrier_eV": 1.76, "interface_energy_J_per_m2": 1.57, "rough_electron_barrier_at_the_opposite_face_eV": 1.78, "k_mesh": [6, 2, 1], "largest_force_eV_per_angstrom": 0.083, "relaxation_settled": true, "thickest_mixed_layer_angstrom": 0.0, "contact_atoms": 53, "contact_atoms_over_3.6_angstrom_from_the_semiconductors": 33, "structure_from_the_learned_potential": {"lattice_angstrom": [[4.718, 2.724, 0.0], [-6.291, 10.896, 0.0], [3.944, -4.408, 35.618]], "species": ["Pt", "Pt", "Pt", "Ga", "Ga", "Ga", "Pt", "Pt", "Pt", "Pt", "Pt", "Ga", "Ga", "Pt", "Ga", "Pt", "Pt", "Al", "Al", "N", "Al", "Al", "Al", "Al", "Al", "N", "N", "N", "N", "Al", "N", "N", "N", "Ga", "Ga", "Ga", "Ga", "N", "Ga", "Ga", "Ga", "N", "N", "N", "N", "N", "N", "N", "Ga", "Al", "Al", "Al", "Al", "Al", "Al", "Al", "Al", "N", "N", "N", "N", "N", "N", "N", "N", "Ga", "Ga", "Ga", "Ga", "Ga", "Ga", "Ga", "Ga", "N", "N", "N", "N", "N", "N", "N", "N", "Al", "Al", "Al", "Al", "Al", "Al", "Al", "Al", "N", "N", "N", "N", "N", "N", "N", "N", "Ga", "Ga", "Ga", "Ga", "Ga", "Ga", "Ga", "Ga", "N", "N", "N", "N", "N", "N", "N", "N", "Al", "Al", "Al", "Al", "Al", "Al", "Al", "Al", "N", "N", "N", "N", "N", "N", "N", "N", "Ga", "Ga", "Ga", "Ga", "Ga", "Ga", "Ga", "Ga", "N", "N", "N", "N", "N", "N", "N", "N", "Al", "Al", "Al", "Al", "Al", "Al", "Al", "Al", "N", "N", "N", "N", "N", "N", "N", "N", "Ga", "Ga", "Ga", "Pt", "Ga", "Pt", "Pt", "Ga", "Pt", "Pt", "Pt", "Pt", "Pt", "Ga", "Ga", "Pt", "Ga", "Ga", "Ga", "Pt", "Pt", "Pt", "Pt", "Pt", "Pt", "Ga", "Ga", "Ga", "Pt", "Pt", "Pt", "Pt", "Pt", "Pt", "Ga", "Ga", "Ga"], "cartesian_positions_angstrom": [[-1.266, 5.386, -15.658], [0.867, 1.737, -15.622], [-3.511, 8.824, -15.31], [2.99, 2.864, -14.759], [0.85, 6.733, -14.906], [-1.005, 10.32, -14.376], [-1.313, 2.949, -14.108], [-5.429, 9.954, -12.898], [-3.583, 6.769, -12.911], [-3.121, 11.572, -12.985], [-1.044, 7.969, -13.033], [-1.369, 5.47, -13.116], [0.834, 1.626, -13.082], [0.701, 4.11, -12.68], [-3.112, 9.176, -12.833], [3.3, 3.454, -12.435], [1.39, 6.699, -12.533], [-3.15, 10.969, -10.539], [-1.515, 8.135, -10.562], [-3.121, 9.095, -10.013], [1.544, 2.776, -10.465], [0.041, 5.395, -10.483], [3.137, 5.438, -10.495], [1.548, 8.225, -10.505], [4.763, 2.669, -10.496], [-1.545, 6.327, -9.94], [1.56, 0.943, -9.915], [-1.547, 11.776, -9.895], [-0.008, 9.103, -9.897], [-4.705, 8.169, -10.554], [3.155, 3.625, -9.883], [1.584, 6.358, -9.895], [-0.042, 3.605, -9.834], [-1.568, 6.352, -7.948], [1.572, 0.911, -7.932], [-1.563, 11.791, -7.927], [-0.004, 9.088, -7.931], [-4.7, 8.178, -7.291], [-0.014, 3.624, -7.877], [3.15, 3.626, -7.883], [1.572, 6.36, -7.896], [-6.283, 10.888, -7.281], [-3.144, 5.456, -7.287], [-3.146, 10.888, -7.302], [-1.578, 8.17, -7.305], [1.572, 2.719, -7.268], [-0.004, 5.45, -7.272], [3.133, 5.44, -7.255], [-3.138, 9.081, -7.984], [0.008, 10.897, -5.384], [-3.142, 10.889, -5.388], [1.573, 8.178, -5.378], [-1.575, 8.174, -5.39], [3.143, 5.446, -5.355], [-0.002, 5.453, -5.368], [0.006, -0.006, -5.373], [1.576, 2.719, -5.364], [-1.571, 11.798, -4.821], [-4.714, 11.798, -4.816], [-0.002, 9.08, -4.822], [-3.143, 9.079, -4.818], [1.572, 6.36, -4.812], [-1.574, 6.36, -4.816], [3.149, 3.628, -4.812], [0.001, 3.632, -4.813], [-1.573, 11.804, -2.846], [-4.718, 11.804, -2.846], [0.0, 9.08, -2.846], [-3.145, 9.08, -2.846], [1.573, 6.356, -2.846], [-1.573, 6.356, -2.846], [3.145, 3.632, -2.846], [0.0, 3.632, -2.846], [0.0, 10.896, -2.178], [-3.145, 10.896, -2.178], [1.573, 8.172, -2.178], [-1.573, 8.172, -2.178], [3.145, 5.448, -2.178], [0.0, 5.448, -2.178], [0.0, 0.0, -2.178], [1.573, 2.724, -2.178], [0.0, 10.896, -0.286], [-3.145, 10.896, -0.286], [1.573, 8.172, -0.286], [-1.573, 8.172, -0.286], [3.145, 5.448, -0.286], [0.0, 5.448, -0.286], [0.0, 0.0, -0.286], [1.573, 2.724, -0.286], [-1.573, 11.804, 0.286], [-4.718, 11.804, 0.286], [0.0, 9.08, 0.286], [-3.145, 9.08, 0.286], [1.573, 6.356, 0.286], [-1.573, 6.356, 0.286], [3.145, 3.632, 0.286], [0.0, 3.632, 0.286], [-1.573, 11.804, 2.252], [-4.718, 11.804, 2.252], [0.0, 9.08, 2.252], [-3.145, 9.08, 2.252], [1.573, 6.356, 2.252], [-1.573, 6.356, 2.252], [3.145, 3.632, 2.252], [0.0, 3.632, 2.252], [0.0, 10.896, 2.919], [-3.145, 10.896, 2.919], [1.573, 8.172, 2.919], [-1.573, 8.172, 2.919], [3.145, 5.448, 2.919], [0.0, 5.448, 2.919], [0.0, 0.0, 2.919], [1.573, 2.724, 2.919], [0.005, 10.893, 4.811], [-3.142, 10.893, 4.81], [1.574, 8.173, 4.815], [-1.569, 8.17, 4.813], [3.145, 5.451, 4.81], [-0.001, 5.452, 4.815], [0.0, 0.0, 4.805], [1.571, 2.728, 4.809], [-1.567, 11.801, 5.378], [-4.718, 11.803, 5.368], [0.001, 9.076, 5.405], [-3.14, 9.072, 5.393], [1.571, 6.361, 5.398], [-1.576, 6.357, 5.409], [3.145, 3.635, 5.379], [-0.005, 3.638, 5.386], [-4.727, 11.803, 7.318], [3.143, 3.633, 7.335], [1.574, 6.362, 7.359], [-1.564, 11.805, 7.331], [-0.009, 3.641, 7.346], [0.003, 9.076, 7.367], [-3.136, 9.073, 7.351], [-1.572, 6.36, 7.374], [1.564, 2.723, 7.971], [-3.146, 10.898, 7.965], [-1.576, 13.618, 7.988], [3.14, 5.447, 8.021], [0.003, 5.461, 8.033], [0.008, 10.892, 8.026], [-3.146, 5.451, 8.07], [-1.566, 8.173, 8.07], [1.542, 2.699, 9.855], [-3.154, 10.942, 9.838], [-1.555, 2.703, 9.917], [-1.573, 13.61, 9.888], [0.029, 5.429, 9.926], [-0.007, 10.925, 9.915], [-3.137, 5.443, 9.962], [-1.565, 8.185, 9.967], [0.005, 3.613, 10.409], [1.547, 0.898, 10.386], [3.118, 3.594, 10.417], [-1.58, 11.802, 10.418], [-3.144, 9.124, 10.454], [-1.549, 6.354, 10.529], [1.604, 6.347, 10.537], [0.01, 9.115, 10.558], [-3.245, 9.646, 12.292], [2.995, 3.18, 12.303], [-1.462, 5.972, 12.431], [0.186, 3.914, 12.517], [1.693, 6.039, 12.502], [1.583, 1.005, 12.552], [-1.92, 11.866, 12.547], [-0.053, 9.304, 12.497], [-1.682, 8.024, 13.918], [-3.267, 5.361, 14.005], [-4.42, 8.597, 14.105], [-0.854, 1.883, 14.102], [-0.029, 5.785, 14.532], [-2.015, 10.408, 14.628], [1.443, 3.808, 14.733], [-3.24, 12.683, 14.806], [-5.423, 10.93, 14.872], [-1.506, 3.896, 15.454], [-3.417, 7.163, 15.86], [1.1, 7.309, 16.719], [-0.951, 10.941, 16.826], [2.985, 3.859, 16.762], [-1.351, 6.143, 16.911], [-3.544, 9.874, 16.553], [0.787, 2.133, 16.54], [0.986, 5.005, 17.786], [-1.072, 8.559, 17.434], [-3.15, 12.276, 17.42], [-1.229, 3.518, 18.079], [-3.551, 6.937, 18.412], [-5.719, 10.722, 18.211], [1.186, 7.056, 19.66], [-0.965, 10.972, 19.672], [3.066, 3.802, 19.578], [-1.445, 5.8, 19.494], [-3.484, 9.497, 19.019], [0.66, 2.21, 19.197]]}, "structure_relaxed_in_r2scan": {"lattice_angstrom": [[4.718, 2.724, 0.0], [-6.291, 10.896, 0.0], [4.028, -4.439, 35.607]], "species": ["Pt", "Pt", "Pt", "Ga", "Ga", "Ga", "Pt", "Pt", "Pt", "Pt", "Pt", "Ga", "Ga", "Pt", "Ga", "Pt", "Pt", "Al", "Al", "N", "Al", "Al", "Al", "Al", "Al", "N", "N", "N", "N", "Al", "N", "N", "N", "Ga", "Ga", "Ga", "Ga", "N", "Ga", "Ga", "Ga", "N", "N", "N", "N", "N", "N", "N", "Ga", "Al", "Al", "Al", "Al", "Al", "Al", "Al", "Al", "N", "N", "N", "N", "N", "N", "N", "N", "Ga", "Ga", "Ga", "Ga", "Ga", "Ga", "Ga", "Ga", "N", "N", "N", "N", "N", "N", "N", "N", "Al", "Al", "Al", "Al", "Al", "Al", "Al", "Al", "N", "N", "N", "N", "N", "N", "N", "N", "Ga", "Ga", "Ga", "Ga", "Ga", "Ga", "Ga", "Ga", "N", "N", "N", "N", "N", "N", "N", "N", "Al", "Al", "Al", "Al", "Al", "Al", "Al", "Al", "N", "N", "N", "N", "N", "N", "N", "N", "Ga", "Ga", "Ga", "Ga", "Ga", "Ga", "Ga", "Ga", "N", "N", "N", "N", "N", "N", "N", "N", "Al", "Al", "Al", "Al", "Al", "Al", "Al", "Al", "N", "N", "N", "N", "N", "N", "N", "N", "Ga", "Ga", "Ga", "Pt", "Ga", "Pt", "Pt", "Ga", "Pt", "Pt", "Pt", "Pt", "Pt", "Ga", "Ga", "Pt", "Ga", "Ga", "Ga", "Pt", "Pt", "Pt", "Pt", "Pt", "Pt", "Ga", "Ga", "Ga", "Pt", "Pt", "Pt", "Pt", "Pt", "Pt", "Ga", "Ga", "Ga"], "cartesian_positions_angstrom": [[-1.348, 5.433, -15.681], [0.815, 1.785, -15.697], [-3.66, 8.864, -15.279], [2.9, 2.908, -14.779], [0.75, 6.812, -14.935], [-1.074, 10.35, -14.323], [-1.292, 3.013, -14.095], [-5.418, 10.043, -12.974], [-3.607, 6.855, -12.832], [-3.126, 11.649, -12.994], [-1.036, 8.003, -12.996], [-1.365, 5.512, -13.139], [0.816, 1.701, -13.155], [0.757, 4.193, -12.719], [-3.092, 9.246, -12.85], [3.324, 3.484, -12.462], [1.388, 6.775, -12.577], [-3.144, 10.961, -10.551], [-1.522, 8.129, -10.554], [-3.121, 9.09, -9.986], [1.544, 2.774, -10.507], [0.047, 5.389, -10.514], [3.132, 5.425, -10.467], [1.546, 8.213, -10.495], [4.777, 2.652, -10.53], [-1.546, 6.316, -9.929], [1.565, 0.936, -9.927], [-1.528, 11.757, -9.915], [-0.01, 9.079, -9.862], [-4.677, 8.126, -10.556], [3.162, 3.607, -9.885], [1.584, 6.347, -9.875], [-0.041, 3.596, -9.84], [-1.563, 6.343, -7.959], [1.575, 0.91, -7.96], [-1.554, 11.784, -7.953], [-0.001, 9.08, -7.922], [-4.698, 8.175, -7.279], [-0.008, 3.62, -7.9], [3.157, 3.617, -7.906], [1.576, 6.353, -7.907], [-6.276, 10.88, -7.282], [-3.138, 5.447, -7.272], [-3.141, 10.889, -7.3], [-1.579, 8.162, -7.289], [1.578, 2.714, -7.267], [0.0, 5.444, -7.264], [3.14, 5.431, -7.25], [-3.137, 9.078, -7.988], [0.008, 10.896, -5.385], [-3.142, 10.889, -5.396], [1.576, 8.173, -5.378], [-1.576, 8.169, -5.39], [3.145, 5.44, -5.362], [-0.001, 5.448, -5.372], [0.008, -0.01, -5.383], [1.577, 2.715, -5.374], [-1.57, 11.797, -4.813], [-4.713, 11.796, -4.81], [-0.0, 9.078, -4.813], [-3.142, 9.079, -4.809], [1.573, 6.355, -4.804], [-1.572, 6.356, -4.805], [3.151, 3.623, -4.806], [0.003, 3.628, -4.805], [-1.573, 11.804, -2.846], [-4.718, 11.804, -2.846], [0.0, 9.08, -2.846], [-3.145, 9.08, -2.846], [1.573, 6.356, -2.846], [-1.573, 6.356, -2.846], [3.145, 3.632, -2.846], [0.0, 3.632, -2.846], [0.0, 10.896, -2.178], [-3.145, 10.896, -2.178], [1.573, 8.172, -2.178], [-1.573, 8.172, -2.178], [3.145, 5.448, -2.178], [0.0, 5.448, -2.178], [0.0, 0.0, -2.178], [1.573, 2.724, -2.178], [0.0, 10.896, -0.286], [-3.145, 10.896, -0.286], [1.573, 8.172, -0.286], [-1.573, 8.172, -0.286], [3.145, 5.448, -0.286], [0.0, 5.448, -0.286], [0.0, 0.0, -0.286], [1.573, 2.724, -0.286], [-1.573, 11.804, 0.286], [-4.718, 11.804, 0.286], [0.0, 9.08, 0.286], [-3.145, 9.08, 0.286], [1.573, 6.356, 0.286], [-1.573, 6.356, 0.286], [3.145, 3.632, 0.286], [0.0, 3.632, 0.286], [-1.573, 11.804, 2.252], [-4.718, 11.804, 2.252], [0.0, 9.08, 2.252], [-3.145, 9.08, 2.252], [1.573, 6.356, 2.252], [-1.573, 6.356, 2.252], [3.145, 3.632, 2.252], [0.0, 3.632, 2.252], [0.0, 10.896, 2.919], [-3.145, 10.896, 2.919], [1.573, 8.172, 2.919], [-1.573, 8.172, 2.919], [3.145, 5.448, 2.919], [0.0, 5.448, 2.919], [0.0, 0.0, 2.919], [1.573, 2.724, 2.919], [0.006, 10.89, 4.818], [-3.14, 10.89, 4.815], [1.576, 8.171, 4.821], [-1.568, 8.167, 4.82], [3.146, 5.449, 4.814], [-0.0, 5.45, 4.821], [0.001, -0.004, 4.809], [1.572, 2.725, 4.813], [-1.564, 11.797, 5.372], [-4.715, 11.8, 5.358], [0.003, 9.072, 5.404], [-3.137, 9.069, 5.391], [1.573, 6.36, 5.394], [-1.574, 6.356, 5.409], [3.147, 3.633, 5.368], [-0.004, 3.637, 5.38], [-4.722, 11.794, 7.314], [3.146, 3.627, 7.332], [1.58, 6.359, 7.364], [-1.558, 11.797, 7.336], [-0.006, 3.637, 7.347], [0.01, 9.07, 7.376], [-3.128, 9.066, 7.36], [-1.568, 6.358, 7.386], [1.567, 2.713, 7.947], [-3.142, 10.893, 7.956], [-1.572, 13.612, 7.966], [3.146, 5.44, 8.004], [0.01, 5.456, 8.023], [0.015, 10.886, 8.017], [-3.139, 5.445, 8.07], [-1.556, 8.169, 8.074], [1.538, 2.691, 9.837], [-3.148, 10.942, 9.839], [-1.548, 2.689, 9.909], [-1.57, 13.6, 9.875], [0.043, 5.416, 9.924], [-0.003, 10.927, 9.917], [-3.127, 5.43, 9.976], [-1.554, 8.185, 9.986], [0.01, 3.609, 10.386], [1.548, 0.893, 10.372], [3.117, 3.576, 10.388], [-1.575, 11.802, 10.391], [-3.137, 9.124, 10.448], [-1.535, 6.342, 10.527], [1.62, 6.329, 10.531], [0.029, 9.119, 10.568], [-3.231, 9.634, 12.294], [2.944, 3.115, 12.265], [-1.475, 5.983, 12.424], [0.259, 3.889, 12.517], [1.741, 5.982, 12.507], [1.523, 0.894, 12.552], [-1.946, 11.891, 12.551], [-0.007, 9.328, 12.514], [-1.669, 8.082, 13.873], [-3.248, 5.274, 13.99], [-4.411, 8.594, 14.107], [-0.977, 1.928, 14.016], [-0.117, 5.84, 14.501], [-2.015, 10.478, 14.633], [1.394, 3.877, 14.752], [-3.324, 12.709, 14.782], [-5.517, 10.964, 14.894], [-1.444, 3.881, 15.534], [-3.43, 7.132, 15.828], [1.089, 7.315, 16.736], [-0.934, 10.989, 16.835], [2.968, 3.881, 16.755], [-1.371, 6.164, 16.913], [-3.556, 9.944, 16.516], [0.754, 2.182, 16.53], [0.962, 4.984, 17.787], [-1.106, 8.592, 17.317], [-3.141, 12.313, 17.387], [-1.234, 3.528, 18.097], [-3.565, 6.961, 18.411], [-5.706, 10.759, 18.213], [1.171, 7.037, 19.633], [-0.967, 11.007, 19.671], [3.026, 3.844, 19.578], [-1.485, 5.808, 19.457], [-3.504, 9.505, 19.002], [0.654, 2.22, 19.21]]}}], "notes_on_the_results": {"notes": ["the search could add or remove atoms at the chemical potentials given, as if from a reservoir, and the interface energy includes what that gained; had the two crystals been their only source, with pure elements left over or the alloy's proportions shifted, the same cells would give 1.64 J/m², or less if those elements reacted in turn"]}, "run_times": ["structure search with the learned potential PET-MAD, 3 runs (189 to 198 atoms): 832 to 1,095 s each on 16 vCPUs (AMD EPYC).", "r²SCAN relaxation in our DFT code, 3 runs (189 to 198 atoms): 212 to 546 s each on 16 vCPUs (AMD EPYC).", "r²SCAN single point in our DFT code (189 atoms): 1,500 s on 16 vCPUs (AMD EPYC).", "r²SCAN single point in our DFT code, 2 runs (196 to 198 atoms): 179 to 217 s each on 16 vCPUs (AMD EPYC)."]}